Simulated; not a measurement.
{"formula": "TlGaTe2", "space_group": "I4/mcm", "property": "relaxed structure and ground state", "method": {"name": "SCAN", "program": "VASP 6.6.1", "in_general": "The crystal is relaxed with density functional theory in VASP, a plane-wave PAW code, using SCAN, a meta-GGA functional, with spin. DFT starts from a learned potential's guess (PET-MAD or PET-OMat) where that lies near the starting structure, and from the starting structure too where the guess goes far. A few collinear magnetic orders are tried wherever a moment survives, and the relaxation keeps the starting symmetry unless such an order lowers it. All this is at 0 K, for perfectly ordered crystals, without zero-point energy, spin–orbit coupling, a Hubbard U or long-range dispersion forces. VASP gives the energies, forces and stresses, and our own optimiser moves the atoms and the cell, with the stress corrected for the finite cutoff.", "caveats": ["Spin–orbit coupling, which is left out, may narrow or close this gap. In our tests on 202 insulators with thallium, pooled over methods from PBE and r²SCAN to hybrids and G₀W₀, it took 0.15 eV off the gap in the median, and up to 1.0."]}, "values": {"volume_Å3_per_atom": 31.29, "density_g_per_cm3": 7.02, "formation_energy_eV_per_atom": -0.366, "band_gap_eV": 0.78, "least_direct_gap_eV": 0.78, "magnetic_order": "none"}, "structure": {"cell": {"a": 8.536, "c": 6.871}, "sites": [["Tl", "4a", 0, 0, 0.25], ["Ga", "4b", 0, 0.5, 0.25], ["Te", "8h", 0.1675, 0.6675, 0]], "relaxed_in": "SCAN", "starting_structure": "a measured one from the Crystallography Open Database", "before_relaxation": {"space_group": "I4/mcm", "cell": {"a": 8.429, "c": 6.865}, "sites": [["Tl", "4a", 0, 0, 0.25], ["Ga", "4b", 0, 0.5, 0.25], ["Te", "8h", 0.17, 0.67, 0]]}}, "measured": ["Measured at an unlisted temperature: a = 8.429 Å and c = 6.865 Å (Müller et al., Zeitschrift für anorganische und allgemeine Chemie 398, 207, 1973; COD 1527851). The relaxed volume is 2.6% larger. In the measured cell, the relaxed fractional coordinates put every atom within 0.03 Å of its measured place."], "notes_on_the_results": {"notes": ["Relaxed TlGaTe₂: space group I4/mcm, 8 atoms in the primitive cell, 31.29 Å³ per atom, 7.02 g/cm³", "Neighbours: Tl has 2 Tl at 3.44 Å and 8 Te at 3.61 Å. Ga has 4 Te at 2.65 Å [GaTe₄ tetrahedron, angles 99 to 115°]. Te has 2 Ga at 2.65 Å (81° apart) and 4 Tl at 3.61 Å. The shortest Ga–Ga distance is 3.44 Å.", "Formation energy: −0.366 eV per atom, from hcp Tl (space group P6_3/mmc), α-Ga (space group Cmce) and trigonal Te (space group P3_121).", "Magnetism: no moments survive from a start with parallel spins.", "Band gap (SCAN): 0.78 eV, direct, at a point near k = (1, 0, 0.07). Spin–orbit coupling, which is left out, may narrow or close this gap. In our tests on 202 insulators with thallium, pooled over methods from PBE and r²SCAN to hybrids and G₀W₀, it took 0.15 eV off the gap in the median, and up to 1.0. Here k is in the reciprocal axes of the conventional cell."]}, "run_times": {"this_calculation": ["VASP, SCAN single point (8 atoms, 3×3×3 k-mesh, spin-polarised, light settings): 64 min on 4 vCPUs (Intel Xeon).", "The learned potential PET-OMat, finite-difference Hessian to precondition DFT's relaxation, 2 runs (8 atoms): 10 s each on 4 vCPUs (AMD EPYC).", "VASP, SCAN relaxation, 2 runs (8 atoms, 3 steps): 11 min (96 k-points) and 12 min (3×3×3 k-mesh) on 16 vCPUs.", "VASP, SCAN single point with band energies (8 atoms, 96 k-points, bands at 124 k-points): 10 min on 16 vCPUs (AMD EPYC).", "Together these used 13 vCPU-hours."]}}